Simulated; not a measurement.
{"formula": "C8H12CuN4O6V2", "space_group": "P2_1/c", "property": "Bader charges", "method": {"name": "r²SCAN+rVV10, with Bader's analysis of the density", "program": "our DFT code", "known_error": "In our tests on over 100 crystals, our DFT code's and VASP's mean charges of an element differed by 0.01 e in the median, and by about 0.3 e at most, in perchlorates, where our DFT code's match a calculation with all the electrons."}, "notes": ["Sites are numbered by element in the order of the structure's list, and are given only where an element's atoms differ by 0.05 e or more.", "A Bader charge is not an oxidation state: in a salt it's usually smaller, and in an alloy it also counts how the atoms share the space.", "Our own script averages the atoms' charges, and gives any maximum of the density on a bond between two like atoms of a non-metal or metalloid to those atoms.", "The remaining notes are on the crystal's structure and ground state.", "r²SCAN binds monovalent Cu in oxides too weakly against divalent Cu and the metal, by about 0.1 eV for each Cu atom in our test against measurement. So it makes Cu₂O unstable against CuO and Cu, though the real one is stable.", "Without a U, the gap in r²SCAN+rVV10 of a compound with moments on an open d shell can be several times too narrow.", "r²SCAN+rVV10 can choose the wrong magnetic order, or give one to a crystal that really has none."], "caution": "The crystal's structure or ground state is in some doubt; see the notes after the results.", "values": {"mean_charges_e": {"Cu": 1.2, "V": 2.24, "C": 0.54, "O": -1.01, "N": -1.32, "H": 0.11}, "charges_of_unlike_sites_e": {"C1": 0.35, "C2": 0.44, "C3": 1.06, "C4": 0.31, "O1": -1.01, "O2": -0.88, "O3": -1.12, "H1": 0.14, "H2": 0.12, "H3": 0.07, "H4": 0.16, "H5": 0.09, "H6": 0.08}, "mean_basin_volumes_Å3": {"Cu": 11.0, "V": 7.8, "C": 9.6, "O": 17.0, "N": 11.7, "H": 5.8}}, "structure": {"cell": {"a": 9.367, "b": 5.271, "c": 15.109, "beta": 120.1}, "sites": [["Cu", "2a", 0, 0, 0], ["V", "4e", 0.3782, 0.0462, 0.2251], ["C", "4e", 0.0401, 0.6437, 0.8544], ["C", "4e", 0.0471, 0.5554, 0.1384], ["C", "4e", 0.2063, 0.0979, 0.4838], ["C", "4e", 0.3393, 0.7271, 0.4524], ["O", "4e", 0.2236, 0.5223, 0.6073], ["O", "4e", 0.311, 0.1722, 0.2944], ["O", "4e", 0.4864, 0.7384, 0.7884], ["N", "4e", 0.0579, 0.2057, 0.4428], ["N", "4e", 0.1999, 0.6128, 0.9324], ["H", "4e", -0.0025, 0.2005, 0.1988], ["H", "4e", 0.1768, 0.595, 0.1848], ["H", "4e", 0.2981, 0.5307, 0.4366], ["H", "4e", 0.3173, 0.1644, 0.5499], ["H", "4e", 0.3869, 0.7176, 0.9026], ["H", "4e", 0.4349, 0.7466, 0.5324]], "relaxed_in": "r²SCAN+rVV10", "starting_structure": "a measured one from the Crystallography Open Database"}, "ground_state": {"method": "r²SCAN+rVV10", "program": "our DFT code", "energy_above_hull_meV_per_atom": 177, "magnetic_order": "ferromagnetic", "kind_of_order_is_decided_in_this_method": false}, "notes_on_the_results": {"notes": ["The remaining notes are on the crystal's structure and ground state.", "The magnetic order is undecided, since the lowest states are too close to rank with confidence.", "The gap depends on the order: in r²SCAN+rVV10 and on the same k-points, another state, with opposed spins and no net moment, has a gap that is 0.06 eV wider."]}, "run_times": {"this_property": ["Our DFT code, r²SCAN+rVV10 single point with Bader charges (66 atoms, 72 k-points, spin-polarised): 1.9 min on 16 vCPUs (AMD EPYC)."]}}